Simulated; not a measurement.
{"formula": "HfSiP", "space_group": "P4/nmm", "property": "optical response and colour of a metal", "method": {"name": "r²SCAN", "program": "dft", "known_error": "In our tests on 21 metals, its reflectance near 633 nm missed the measured one by 4 percentage points in the median, but by 19 to 28 in copper, TiN and AuAl₂, and in an earlier test by 38 in VN."}, "notes": ["The spectrum is that of independent particles, without local fields or spin–orbit coupling. The free electrons' damping isn't calculated, but taken as 0.1 eV. The transitions between bands are smeared by 0.1 eV, and their lifetimes, which would smooth peaks and dips, are left out.", "A reflectance is a flat surface's at normal incidence, and the colour is that of its mirror reflection in daylight. They and ε are means over polarisations. The film is free-standing and has that mean ε, and the sunlight is AM1.5G. The sphere is far smaller than the wavelength, and a value for a range is a mean over photon energy. The dip is the lowest clear local minimum from 390 to 750 nm, and its place is only rough.", "The lowest plasmon is taken as the first energy at which ε₁ rises through zero with an ε₂ under 2, or under 5 if that zero is sharp. The strongest peak of energy loss can lie far higher. Over 8 eV ε₁ often grazes zero, so the plasmon can be many eV wide, and another zero could have counted. Its energy hasn't been tested against measurement."], "values": {"unscreened_plasma_energy_of_free_electrons_eV": 5.38, "least_unscreened_plasma_energy_over_polarisations_eV": 2.6, "polarisation_of_plasmon_and_onset": "across c", "lowest_plasmon_eV": 19.63, "interband_onset_eV": null, "reflectance_percent": {"450 nm": 48, "550 nm": 41, "633 nm": 38, "650 nm": 37}, "permittivity_at_633_nm": {"ε1": 9.5, "ε2": 10}, "dip_in_reflectance": {"wavelength_nm": 680, "reflectance_percent": 37}, "interband_ε2": {"0.5 eV": 23, "0.75 eV": 21, "1 eV": 15, "1.25 eV": 13, "1.5 eV": 9.4, "2 eV": 10, "3 eV": 17, "5 eV": 16}, "colour_CIELAB": {"L*": 70, "a*": 0, "b*": -8, "C*": 8}, "sunlight_absorbed_by_an_opaque_piece_percent": 48, "daylight_through_a_10_nm_film_percent": 33, "width_of_hyperbolic_range_eV": 0.08, "absorption_of_a_small_sphere_in_water_um2_per_um3": {"400 to 700 nm": 10, "700 to 1350 nm": 7.6}, "mean_interband_ε2_from_800_to_2500_nm": 16}, "structure": {"origin_choice": 2, "cell": {"a": 3.514, "c": 8.11}, "sites": [["Hf", "2c", 0.25, 0.25, 0.2738], ["Si", "2a", 0.75, 0.25, 0], ["P", "2c", 0.25, 0.25, 0.6153]], "relaxed_in": "r²SCAN", "starting_structure": "a calculated one from the Alexandria database"}, "ground_state": {"method": "r²SCAN", "program": "dft", "energy_above_hull_meV_per_atom": 139, "magnetic_order": "none"}, "notes_on_the_results": {"notes": ["The free electrons' plasma energy is 5.38 eV (6.3 across c and 2.6 along c). The plasmon is given for light polarised across c, where the crystal conducts best. That polarisation's ε₁ first rises through zero at 1.72 eV, but with an ε₂ of 8.4 that is too damped to count as a plasmon. The lowest zero that is sharp, or has little loss, is the plasmon at 19.63 eV.", "Up to 8 eV, the mean ε₂ of the transitions between bands has local peaks of 23 at 0.6 eV and 18 at 2.7 eV. For light polarised across c, the ε₂ of the transitions between bands is already over 1 at 0.3 eV, the lowest energy that is looked at, so no onset is given. A clear window, in which it stays under 1 just above the plasmon, is looked for only where the plasmon lies under 5 eV.", "At 633 nm, depending on the polarisation, it reflects 36% across c and 41% along c, a contrast of 5 points.", "Between 0.5 and 5 eV, a small sphere of it in water absorbs with its most prominent peak at 1.66 eV, where its cross-section for each volume is 14 μm² per μm³ and ε is −1.8 + 8.8i for the polarisation that absorbs most. By 5 eV that cross-section has risen further, to 31. The sphere's plasmon needs ε₁ near −3.5 and a small ε₂.", "From 1.18 eV to 1.26 eV the crystal is hyperbolic: ε₁ is negative for one polarisation and positive for another, and in both larger in size than ε₂. The loss matters least at 1.20 eV, where ε is −18 + 18i across c and 13 + 11i along c. Its lower end is set by the negative ε₁, and just beyond it ε is −19 + 19i across c. Its upper end is set by the negative ε₁, and just beyond it ε is −15 + 15i across c."]}, "run_times": {"this_property": ["r²SCAN single point with independent-particle optics (6 atoms, 576 k-points, 77 bands, k·p interpolation between the k-points): 45 s on 4 vCPUs (Intel Xeon)."]}}